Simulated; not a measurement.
{"material": "amorphous Nb₀.₈Ta₀.₂O₂.₅ on GaN", "family": "amorphous insulators on GaN and silicon carbide", "design": {"channel": "GaN", "host": "Nb", "guest": "Ta", "share": 0.2, "nitrogen": 0}, "what": "one cell of amorphous Nb₀.₈Ta₀.₂O₂.₅", "formula": "Nb24Ta6O75", "method": "Quenched from the melt with the learned potential PET-MAD, which also gave the vibrations, and relaxed with its cell in r²SCAN (our DFT code). The gap with vibrations is from one snapshot, so its difference from the gap at rest is noisy. A gap is at Γ. It passes over one filled level for every 20 anions, and up to as many empty ones that are spread over fewer than ten atoms. The number of empty levels that are passed over is 0 in r²SCAN, 0 in HSE06, and in dielectric-dependent PBE0 0 at rest and 1 in the snapshot. So those four gaps may not all end on the same level. With no empty level passed over in each, and the same filled ones, the gaps would be 3.57, 4.59, 5.29 and 4.89 eV. Our DFT code is version 0.2.0, and VASP is version 6.6.1, in our patched build r10. PET-MAD gives forces in two ways, as the gradient of its energy and by a quicker direct prediction, which needn't agree with it. This cell was quenched with the gradient, and the glasses in the method's own check against measurements with the direct forces. The optical permittivity is from r²SCAN in VASP.", "check_against_measurements": {"summary": "Barriers for holes were compared with 18 photoemission values from three groups, mostly of simple oxides on GaN. A change of insulator within one group's values was 0.63 eV off, against 1.03 eV for predicting no change, but among the metal oxides alone it was hardly better than predicting no change. Barriers for electrons failed the same check (1.6 eV off, no better than no change), and oxynitrides, the interface's own dipole and the other properties are unchecked.", "properties": {"barrier for holes": {"bar": "missed, with an error in a change of 0.63 eV, where 0.5 was allowed and predicting no change gives 1.03", "least_change_taken_as_resolved": "0.65 eV"}}, "failed": {"barrier for electrons": "an error in a change of 1.63 eV, against a bar of 0.50 and 1.60 for predicting no change"}}, "known_limit": "Against 12 measured cases on GaN and SiC, ten of this method's conduction edges were within about 0.8 eV, as often high as low. MgO's was about 3 eV too low, and that of an oxide of Al and Ti 1.5 eV too high. So a change in the barrier for electrons between insulators was no better than predicting none.", "caveats": ["By our own rule, a cell is partly crystallised if its cations' strongest Bragg peak is over half a perfect crystal's. Glassy ones have 0.15 to 0.4 of it, and some lie between.", "The hybrid's gaps of these glasses can miss those of real films by about 2 eV either way. Silica's is 9.9 eV against a measured 8.9 (Afanas'ev and Stesmans, 2000), and MgO's barriers on GaN are 2.3 eV for holes and 0.1 for electrons, against a measured 1.2 and 2.8 (Supardan and colleagues, 2019)."], "quench_ps": 13.8, "partly_crystallised": false, "density_g_cm3": 4.384, "optical_permittivity_zz": 4.112, "gap_ev": {"r2scan": 3.567, "hse06": 4.591, "dielectric_dependent_pbe0": 5.293, "dielectric_dependent_pbe0_with_vibrations": 4.965}, "cations": {"Nb": {"anions_around": 5.125, "median_bond_angstrom": 1.917}, "Ta": {"anions_around": 6.0, "median_bond_angstrom": 1.975}}, "largest_force_left_ev_angstrom": 0.05, "structure_from_learned_potential": {"lattice_angstrom": [[12.026, 0.0, 0.0], [0.0, 12.026, 0.0], [0.0, 0.0, 12.026]], "sites_fractional": [["O", 0.4824, 0.7114, 0.3511], ["Nb", 0.1933, 0.5813, 0.4019], ["Ta", 0.9013, 0.6143, 0.335], ["O", 0.179, 0.8769, 0.1033], ["Nb", 0.8951, 0.5426, 0.6434], ["Nb", 0.6235, 0.668, 0.4222], ["O", 0.8932, 0.7679, 0.3712], ["O", 0.2608, 0.3381, 0.2303], ["O", 0.8072, 0.288, 0.1372], ["O", 0.2274, 0.0558, 0.2372], ["O", 0.8401, 0.2586, 0.3953], ["O", 0.3802, 0.8679, 0.2044], ["O", 0.832, 0.9089, 0.5378], ["Ta", 0.8644, 0.9035, 0.9292], ["O", 0.68, 0.7789, 0.2812], ["O", 0.8619, 0.6631, 0.1702], ["Nb", 0.3528, 0.4257, 0.8451], ["Ta", 0.1863, 0.1998, 0.1911], ["Nb", 0.6886, 0.3035, 0.6981], ["Nb", 0.1211, 0.0785, 0.71], ["O", 0.4571, 0.9605, 0.7658], ["O", 0.485, 0.7318, 0.836], ["O", 0.1998, 0.9479, 0.6617], ["O", 0.4556, 0.0782, 0.1465], ["O", 0.5002, 0.0603, 0.9497], ["Nb", 0.5386, 0.5684, 0.051], ["Nb", 0.7691, 0.8319, 0.6512], ["O", 0.9912, 0.0722, 0.6298], ["O", 0.6268, 0.1585, 0.7585], ["O", 0.6132, 0.2343, 0.0132], ["O", 0.5928, 0.8781, 0.0872], ["O", 0.6557, 0.918, 0.7027], ["O", 0.5616, 0.5521, 0.5031], ["O", 0.3524, 0.7882, 0.6358], ["O", 0.4854, 0.5384, 0.2027], ["Nb", 0.2084, 0.8992, 0.2547], ["O", 0.5761, 0.3465, 0.6132], ["Nb", 0.8907, 0.6143, 0.0176], ["Ta", 0.4528, 0.2005, 0.0359], ["O", 0.4291, 0.6948, 0.0862], ["O", 0.4604, 0.3799, 0.3893], ["O", 0.0582, 0.8635, 0.5293], ["O", 0.163, 0.0132, 0.8647], ["Ta", 0.727, 0.338, 0.9957], ["Nb", 0.1872, 0.2875, 0.5057], ["O", 0.8261, 0.4829, 0.9831], ["O", 0.0522, 0.3588, 0.9557], ["O", 0.7145, 0.9688, 0.9049], ["O", 0.0204, 0.8478, 0.9434], ["Nb", 0.3841, 0.8229, 0.7925], ["O", 0.825, 0.8917, 0.0911], ["O", 0.1767, 0.6897, 0.512], ["O", 0.2411, 0.737, 0.289], ["O", 0.4155, 0.4737, 0.7099], ["O", 0.061, 0.1943, 0.8097], ["Nb", 0.8955, 0.3137, 0.2607], ["O", 0.7444, 0.5868, 0.3677], ["Nb", 0.5945, 0.023, 0.8195], ["Nb", 0.2289, 0.8378, 0.5516], ["O", 0.3017, 0.5472, 0.2809], ["O", 0.9287, 0.5627, 0.4937], ["O", 0.6595, 0.6678, 0.0505], ["Nb", 0.9096, 0.1763, 0.5207], ["O", 0.1534, 0.4411, 0.4535], ["O", 0.3304, 0.3329, 0.5493], ["O", 0.468, 0.314, 0.1499], ["O", 0.8523, 0.2577, 0.9272], ["O", 0.6774, 0.365, 0.8412], ["O", 0.0391, 0.266, 0.2448], ["O", 0.3534, 0.8971, 0.9621], ["Nb", 0.9578, 0.9016, 0.4278], ["O", 0.6356, 0.4481, 0.07], ["Nb", 0.4379, 0.4526, 0.551], ["O", 0.9301, 0.0467, 0.9376], ["O", 0.9322, 0.0587, 0.4139], ["O", 0.0616, 0.9015, 0.3025], ["O", 0.2293, 0.7783, 0.8408], ["O", 0.0213, 0.2787, 0.5391], ["O", 0.466, 0.5143, 0.929], ["O", 0.2665, 0.9067, 0.4235], ["O", 0.0127, 0.5178, 0.7452], ["O", 0.2945, 0.1996, 0.0734], ["O", 0.0821, 0.1637, 0.0719], ["Nb", 0.3847, 0.6894, 0.235], ["Nb", 0.1072, 0.4716, 0.8759], ["Nb", 0.9921, 0.1923, 0.9454], ["O", 0.7995, 0.4243, 0.6564], ["O", 0.2022, 0.1763, 0.6284], ["O", 0.2101, 0.3913, 0.7783], ["O", 0.1985, 0.2084, 0.3829], ["O", 0.8639, 0.8742, 0.7711], ["O", 0.6676, 0.7558, 0.5355], ["O", 0.7911, 0.202, 0.6158], ["Nb", 0.1706, 0.881, 0.9411], ["Nb", 0.7177, 0.7888, 0.1376], ["O", 0.3397, 0.5509, 0.4958], ["O", 0.9026, 0.4647, 0.2665], ["Nb", 0.4002, 0.4052, 0.2557], ["O", 0.4058, 0.291, 0.9034], ["Ta", 0.4512, 0.9381, 0.0799], ["O", 0.0607, 0.6082, 0.3211], ["O", 0.8335, 0.7333, 0.9414], ["O", 0.0355, 0.5922, 0.9696], ["O", 0.249, 0.5119, 0.9371], ["O", 0.8208, 0.6716, 0.6786]]}, "structure_after_r2scan": {"lattice_angstrom": [[12.126, 0.225, -0.268], [0.225, 12.124, 0.332], [-0.268, 0.332, 11.654]], "sites_fractional": [["O", 0.4954, 0.6761, 0.3308], ["Nb", 0.2042, 0.5879, 0.4045], ["Ta", 0.916, 0.6164, 0.3498], ["O", 0.1888, 0.8653, 0.1153], ["Nb", 0.8904, 0.5428, 0.6482], ["Nb", 0.6315, 0.6635, 0.4345], ["O", 0.9037, 0.7726, 0.3707], ["O", 0.2544, 0.3404, 0.2179], ["O", 0.7864, 0.3217, 0.1395], ["O", 0.2308, 0.0521, 0.2404], ["O", 0.8374, 0.2513, 0.3858], ["O", 0.3858, 0.8675, 0.226], ["O", 0.8295, 0.905, 0.5323], ["Ta", 0.8648, 0.9022, 0.935], ["O", 0.6822, 0.7715, 0.2953], ["O", 0.8559, 0.6586, 0.1804], ["Nb", 0.3441, 0.4286, 0.8364], ["Ta", 0.1853, 0.2, 0.1863], ["Nb", 0.7011, 0.2967, 0.68], ["Nb", 0.1317, 0.082, 0.7158], ["O", 0.4556, 0.9512, 0.7651], ["O", 0.5081, 0.7379, 0.877], ["O", 0.212, 0.9492, 0.6763], ["O", 0.46, 0.069, 0.1457], ["O", 0.502, 0.0707, 0.9375], ["Nb", 0.5181, 0.6055, 0.003], ["Nb", 0.7609, 0.8334, 0.6496], ["O", 0.0081, 0.0625, 0.6254], ["O", 0.6305, 0.1586, 0.746], ["O", 0.6084, 0.2438, 0.0117], ["O", 0.5987, 0.8842, 0.0917], ["O", 0.6508, 0.9251, 0.6959], ["O", 0.5672, 0.5483, 0.5163], ["O", 0.3518, 0.7723, 0.6666], ["O", 0.4492, 0.5454, 0.1424], ["Nb", 0.2164, 0.9007, 0.2734], ["O", 0.5909, 0.3322, 0.5765], ["Nb", 0.8847, 0.6087, 0.0273], ["Ta", 0.4516, 0.1969, 0.0325], ["O", 0.4318, 0.7363, 0.0788], ["O", 0.4632, 0.4005, 0.3635], ["O", 0.0607, 0.8543, 0.5531], ["O", 0.1566, 0.0165, 0.8778], ["Ta", 0.7116, 0.3499, 0.9832], ["Nb", 0.1966, 0.2873, 0.4948], ["O", 0.8156, 0.4882, 0.9822], ["O", 0.0449, 0.3467, 0.9582], ["O", 0.7137, 0.9695, 0.904], ["O", 0.021, 0.8426, 0.9485], ["Nb", 0.391, 0.8238, 0.816], ["O", 0.8272, 0.8817, 0.0965], ["O", 0.1858, 0.6862, 0.5218], ["O", 0.2548, 0.7358, 0.3101], ["O", 0.4237, 0.4411, 0.698], ["O", 0.0443, 0.1938, 0.7998], ["Nb", 0.893, 0.3232, 0.2572], ["O", 0.7654, 0.5921, 0.411], ["Nb", 0.5933, 0.0268, 0.814], ["Nb", 0.2279, 0.8308, 0.573], ["O", 0.2934, 0.5521, 0.2647], ["O", 0.961, 0.5688, 0.5102], ["O", 0.6521, 0.6684, 0.0689], ["Nb", 0.9204, 0.1721, 0.5148], ["O", 0.1634, 0.4406, 0.4475], ["O", 0.3439, 0.3205, 0.5241], ["O", 0.4628, 0.3113, 0.141], ["O", 0.8428, 0.2593, 0.9348], ["O", 0.6765, 0.3635, 0.8175], ["O", 0.0311, 0.2719, 0.2252], ["O", 0.3524, 0.9131, 0.9623], ["Nb", 0.9615, 0.8987, 0.438], ["O", 0.6034, 0.4736, 0.999], ["Nb", 0.4515, 0.4377, 0.5379], ["O", 0.9236, 0.0438, 0.937], ["O", 0.9386, 0.0544, 0.4093], ["O", 0.073, 0.9002, 0.3173], ["O", 0.2377, 0.7772, 0.8614], ["O", 0.0274, 0.2729, 0.5212], ["O", 0.4126, 0.5547, 0.8932], ["O", 0.2741, 0.9008, 0.4442], ["O", 0.9942, 0.5205, 0.7667], ["O", 0.2938, 0.1954, 0.0731], ["O", 0.0813, 0.1504, 0.07], ["Nb", 0.3826, 0.6861, 0.2258], ["Nb", 0.1042, 0.469, 0.9016], ["Nb", 0.9827, 0.1884, 0.941], ["O", 0.8043, 0.4197, 0.643], ["O", 0.2099, 0.1872, 0.6387], ["O", 0.2005, 0.4353, 0.7684], ["O", 0.196, 0.2045, 0.3726], ["O", 0.8562, 0.87, 0.7739], ["O", 0.6464, 0.7643, 0.5414], ["O", 0.8114, 0.195, 0.6204], ["Nb", 0.1681, 0.8779, 0.9528], ["Nb", 0.7183, 0.7824, 0.1474], ["O", 0.3478, 0.546, 0.4869], ["O", 0.9084, 0.4684, 0.2875], ["Nb", 0.3882, 0.413, 0.2267], ["O", 0.3957, 0.2894, 0.8965], ["Ta", 0.4508, 0.9274, 0.0918], ["O", 0.0665, 0.6179, 0.3159], ["O", 0.8282, 0.7313, 0.9465], ["O", 0.0327, 0.5827, 0.9927], ["O", 0.244, 0.4616, 0.9736], ["O", 0.811, 0.6716, 0.6749]]}, "run_times": ["r²SCAN and HSE06 on the channel's crystal in our DFT code (4 atoms): 11 s on 16 vCPUs (Intel Xeon).", "melt and quench of the insulator on the channel with PET-MAD, 10 runs (282 atoms): 651 to 2,253 s each on 16 vCPUs (AMD EPYC, Intel Xeon).", "r²SCAN relaxation of the stack in our DFT code, 10 runs (372 atoms): 413 to 1,036 s each on 16 vCPUs (AMD EPYC, Intel Xeon).", "melt, quench and vibrations of the glass with PET-MAD, on its energy's gradient, 6 runs (105 atoms): 2,993 to 3,252 s each on 4 vCPUs (AMD EPYC).", "r²SCAN relaxation of the glass in our DFT code, 6 runs (105 atoms): 166 to 667 s each on 16 vCPUs (AMD EPYC, Intel Xeon).", "levels of the glass in our DFT code, once with HSE06 and twice with dielectric-dependent PBE0, 6 runs (105 atoms): 359 to 580 s each on 16 vCPUs (AMD EPYC, Intel Xeon)."]}